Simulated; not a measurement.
{"formula": "Cs2IrTe3O12", "space_group": "C2/m", "property": "lattice thermal conductivity", "of": {"temperature_K": 300}, "method": {"name": "the phonons' Boltzmann equation with three-phonon, four-phonon and isotope scattering but none by electrons or spins, and wave-like tunnelling between branches, on forces from r²SCAN", "program": "The DFT code, phono3py 4.13 and FourPhonon 1.3, with our own scripts for the force constants", "known_error": "In our test of r²SCAN near 300 K on 44 crystals that are bonded in three dimensions, it lay typically 13% above single crystals' measured values and 50% above polycrystals', and one in ten was off by a factor of 2. None of those was a metal or a magnet, or held hydrogen."}, "notes": ["The crystal is taken as perfectly ordered, and any mixing of its elements on one kind of site, as in a solid solution, would usually lower the conductivity, and greatly if their masses differ widely.", "The conductivity is a mean over directions, for the perfect lattice as it is at 0 K, whether or not that survives to this temperature.", "The force constants were fitted to the forces in 40 randomly displaced supercells, without the long-range forces of Born charges, for which the crystal's gap in r²SCAN is too narrow.", "The forces are those of the ferromagnetic state that was calculated, at 0 K. Heat that the spins carry is left out, and so is their scattering of phonons. That scattering would lower the lattice's part, above all where the spins are disordered. In our test at 300 K, MnF₂, MnO and MnTe, and NiO and Fe₂O₃ with a U, came out at 0.7 to 1.4 times their measured conductivities, but Cr₂O₃ at 3.4 times.", "The strongest bonds set the cubic forces' share, which says little of a loosely held atom.", "The carriers' medians are weighted by the heat that each mode carries, and that of the free path needn't be the product of the other two. These medians follow whichever modes still carry the heat, so more scattering can raise them.", "Branches are counted from the lowest at each wavevector.", "The phonons' mesh has 490 wavevectors, and a listed mode's share of the heat is that of all its equivalent wavevectors together. The modes nearest Γ also stand for the longer waves that the mesh misses, so their shares, and those of the lowest frequencies, depend on the mesh. The four-phonon rates are sampled at random, so the lifetime and share of a mode that is scattered mostly that way can be far off.", "Tunnelling between branches is in the conductivity, and is left out of the shares of the heat and of the medians.", "As calculated, the crystal has no gap, or one of under 0.1 eV. Heat that electrons carry, which is most of a good metal's, is left out, and so is their scattering of phonons.", "An element's sites are numbered in the order in which the structure lists them.", "The heat capacity and the diffusivity too are the vibrations' alone.", "Wavevectors q are in the reciprocal axes of the conventional cell.", "The values leave out spin–orbit coupling.", "The remaining notes are on the crystal's structure and ground state.", "The ground state's two gaps alone don't show whether spin–orbit coupling has inverted the bands.", "The magnetic orders were compared without spin–orbit coupling, which is strong on Ir, and can change which is lowest.", "r²SCAN can choose the wrong magnetic order, or give one to a crystal that really has none."], "caution": "The crystal's structure or ground state is in some doubt; see the notes after the results.", "values": {"conductivity_W_per_m_K": 3.7, "conductivity_by_axis_W_per_m_K": {"a": 3.5, "b": 4.1, "c": 3.7}, "isotopically_pure_conductivity_W_per_m_K": 3.7, "conductivity_in_100_nm_grains_W_per_m_K": 2.4, "conductivity_by_axis_within_one_100_nm_grain_W_per_m_K": {"a": 2.2, "b": 2.6, "c": 2.4}, "frequency_below_which_heat_is_carried_in_100_nm_grains_cm-1": {"50%": 84, "90%": 266}, "percent_of_heat_by_the_lowest_three_branches_in_100_nm_grains": 40, "lattice_thermal_diffusivity_mm2_per_s": 1.7, "isochoric_heat_capacity_MJ_per_m3_K": 2.16, "heat_carriers": {"median_free_path_nm": 45, "median_speed_km_per_s": 2.9, "median_lifetime_ps": 18, "percent_of_heat_capacity_that_carries_half_the_heat": 0.43}, "frequency_below_which_heat_is_carried_cm-1": {"50%": 46, "90%": 176}, "percent_of_heat_by_frequency_cm-1": {"0 to 50": 54, "50 to 100": 21, "100 to 150": 12, "150 to 200": 4, "200 to 250": 2, "250 to 300": 2, "over 300": 5}, "percent_of_heat_by_branch": {"1": 21, "2": 22, "3": 18, "4": 0, "5": 0, "6": 1, "7 to 54": 39}, "modes_that_carry_the_most_heat": [{"branch": 3, "at": "q = (0, 1/7, 0)", "equivalent_wavevectors": 2, "frequency_cm-1": 38, "speed_km_per_s": 4.9, "lifetime_ps": 56, "percent_of_heat": 4.7}, {"branch": 3, "at": "q = (1/5, 0, −1/7)", "equivalent_wavevectors": 2, "frequency_cm-1": 39, "speed_km_per_s": 5.0, "lifetime_ps": 45, "percent_of_heat": 4.1}, {"branch": 1, "at": "q = (0, 1/7, 0)", "equivalent_wavevectors": 2, "frequency_cm-1": 23, "speed_km_per_s": 3.4, "lifetime_ps": 99, "percent_of_heat": 3.9}, {"branch": 1, "at": "q = (1/5, 0, −1/7)", "equivalent_wavevectors": 2, "frequency_cm-1": 24, "speed_km_per_s": 3.2, "lifetime_ps": 83, "percent_of_heat": 3.1}, {"branch": 3, "at": "q = (1/5, 0, 0)", "equivalent_wavevectors": 2, "frequency_cm-1": 37, "speed_km_per_s": 5.1, "lifetime_ps": 35, "percent_of_heat": 3.1}, {"branch": 2, "at": "q = (1/5, 0, 0)", "equivalent_wavevectors": 2, "frequency_cm-1": 23, "speed_km_per_s": 3.3, "lifetime_ps": 80, "percent_of_heat": 2.8}, {"branch": 2, "at": "q = (1/5, 1/7, 0)", "equivalent_wavevectors": 4, "frequency_cm-1": 32, "speed_km_per_s": 3.0, "lifetime_ps": 52, "percent_of_heat": 2.8}, {"branch": 2, "at": "q = (1/5, 0, −1/7)", "equivalent_wavevectors": 2, "frequency_cm-1": 24, "speed_km_per_s": 3.2, "lifetime_ps": 74, "percent_of_heat": 2.7}], "heat_capacity_weighted_anharmonic_linewidth_percent_of_frequency": 2.2, "cubic_forces_at_classical_thermal_displacements_percent_of_harmonic": 15, "four_phonon_percent_of_heat_carrying_phonons_scattering": 16, "tunnelling_percent_of_conductivity": 9}, "structure": {"cell": {"a": 12.272, "b": 7.302, "c": 7.139, "beta": 124.12}, "sites": [["Cs", "4i", 0.3782, 0, 0.6303], ["Ir", "2a", 0, 0, 0], ["Te", "2c", 0, 0, 0.5], ["Te", "4e", 0.25, 0.25, 0], ["O", "4i", 0.075, 0, 0.3253], ["O", "4i", 0.3154, 0, 0.079], ["O", "8j", 0.1195, 0.2108, 0.0588], ["O", "8j", 0.1271, 0.1921, 0.6789]], "relaxed_in": "r²SCAN", "starting_structure": "a guess, made by putting other elements into another crystal's structure, and relaxing or resizing it with learned potentials"}, "ground_state": {"method": "r²SCAN", "program": "dft", "energy_above_hull_meV_per_atom": 0, "magnetic_order": "ferromagnetic"}, "notes_on_the_results": {"notes": ["The conductivity would be 21% higher without four-phonon scattering, and unchanged in the relaxation-time approximation.", "Our own correction for the longest sound waves, which phono3py's mesh samples poorly, gives 16% of the conductivity.", "The grains' walls are taken to scatter every phonon. The conductivity in grains includes 0.35 W/(m K) of tunnelling, which was calculated again with the walls' scattering added to the modes' widths. The values by axis within one grain include tunnelling.", "Tunnelling isn't calculated again for the mean values without four-phonon scattering and with one isotope of each element, but is held at 0.35 W/(m K).", "By the fitted force constants, the lowest optical mode at Γ is 65 cm⁻¹, moving the atoms mostly along b, with 99% of its kinetic energy on Cs; and the lowest mode of the waves that double the cell, at the zone-boundary point q = (1, 0, 0), is 30 cm⁻¹, with 50% of its kinetic energy on O (21% on O3 and 18% on O4), 19% on Ir, 17% on Te (17% on Te1) and 14% on Cs. Under 40 cm⁻¹ the fit can be off by tens of cm⁻¹, and can hide a weak instability. A mode can be low because its atoms are heavy, so these shares needn't show which atom is held most loosely.", "A separate calculation of its harmonic spectrum, by frozen waves, found no imaginary mode at its own wavevectors.", "The remaining notes are on the crystal's structure and ground state.", "The crystal's relaxation began in space group R-3m with 18 atoms in the primitive cell, and didn't keep that symmetry.", "Without a U, the gap in r²SCAN of a compound with moments on an open d shell can be several times too narrow."]}, "run_times": {"this_property": ["Drawing of randomly displaced supercells: 4 s on 4 vCPUs (AMD EPYC).", "r²SCAN single point, 44 runs (spin-polarised): from 2.1 min (144 atoms, 16 k-points) to 20 min (180 atoms, 16 k-points) on 16 vCPUs, summing to 5.5 h.", "phono3py and FourPhonon, phonon Boltzmann transport with three-phonon scattering and randomly sampled four-phonon processes, after a fit of force constants to given forces (18 atoms, 490 three-phonon q-points): 7.7 min on 16 vCPUs (Intel Xeon).", "Together these used 90 vCPU-hours."]}}